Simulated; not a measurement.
{"formula": "RuSi4P4", "space_group": "P1", "property": "point defect", "of": {"defect": "P vacancy", "site": ["P", "1a", 0.1609, 0.0181, 0.3199]}, "method": {"name": "HSE06 supercell at one k-point, with the atoms held where r²SCAN left them after a search in PBEsol, and corrected for its size", "program": "VASP 6.6.1, with our DFT code for the band gap and the permittivities, and pydefect 0.10.1 for the correction", "known_error": "This sort of defect wasn't checked systematically, but donors' levels deeper than 0.1 eV were 0.3 eV from measured ones on average, and anion vacancies' 0.5 eV."}, "notes": ["The remaining notes are on the crystal's structure and ground state.", "The gap in r²SCAN is typically 20 to 30% too narrow, by our tests."], "caution": "Some of these results are doubtful; see the notes after them.", "structure": {"cell": {"a": 4.952, "b": 5.652, "c": 6.181, "alpha": 85.5, "beta": 68.24, "gamma": 70.65}, "sites": [["Ru", "1a", 0, 0, 0], ["Si", "1a", 0.2375, 0.3455, 0.4333], ["Si", "1a", 0.3599, 0.5967, 0.8812], ["Si", "1a", 0.6713, 0.777, 0.2267], ["Si", "1a", 0.845, 0.974, 0.6902], ["P", "1a", 0.1609, 0.0181, 0.3199], ["P", "1a", 0.3425, 0.2297, 0.7592], ["P", "1a", 0.6209, 0.4132, 0.1237], ["P", "1a", 0.7677, 0.6447, 0.5643]], "relaxed_in": "r²SCAN", "starting_structure": "a calculated one from the Materials Project"}, "values": {"host_band_gap_eV": 2.24, "stable_charges": [1, 0, -1, -3], "further_charges_may_be_stable": true, "transition_levels": [{"charges": "+1/0", "above_valence_band_eV": 1.03, "below_conduction_band_eV": 1.21}, {"charges": "0/-1", "above_valence_band_eV": 1.18, "below_conduction_band_eV": 1.06}, {"charges": "-1/-3", "above_valence_band_eV": 1.78, "below_conduction_band_eV": 0.46}]}, "ground_state": {"method": "r²SCAN", "program": "our DFT code", "energy_above_hull_meV_per_atom": 0, "magnetic_order": "none"}, "notes_on_the_results": {"notes": ["Charges from +3 to −3 were calculated, in a supercell of 54 atoms whose images lie 9.6 Å apart. There, at one mean-value k-point, away from Γ, VASP relaxed 23 defect structures with PBEsol, and then, with r²SCAN, the best at each charge that the defect held. A relaxation stops, often at its first step in the second functional, once it is predicted to gain under 4 meV more in the first or 8 meV in the second, and that gain is counted. One that runs out of steps may have up to 50 meV left. The size correction (after Kumagai and Oba) uses a static permittivity of 15.4 to 17.8 by axis. Of three sites it is on the one that is lowest at a charge of +1, by 0.09 and 0.33 eV in PBEsol. Its other charges were started only there, and on another site its levels may differ. Of the four sites that P has, only three were calculated.", "VASP then ran HSE06 on five of the defect's structures and on the perfect cell, with the atoms held. Those are the states that were stable in r²SCAN or might become so, and the hybrid hasn't tested any other charge. The valence-band top is the perfect cell's highest level, moved by r²SCAN's step from its k-point to the true top, and the gap of 2.2 eV is HSE06's by our DFT code.", "As the Fermi level rises through the gap, the defect's charge goes from +1 to 0, then −1, then −3. (+1/0) lies 1.03 eV above the valence-band top and 1.21 eV below the conduction-band bottom. (0/−1) lies 1.18 eV above the valence-band top and 1.06 eV below the conduction-band bottom. (−1/−3) lies 1.78 eV above the valence-band top and 0.46 eV below the conduction-band bottom. It takes more than one electron at once, but there the charge −2 lies 0.00 eV higher, so near that a negative U isn't shown.", "Counting from the valence-band top, the study from r²SCAN's energies, in the same gap, has (+1/0) at 1.09 eV; (0/−1) at 1.28 eV; (−1/−2) at 1.86 eV; (−2/−3) at 1.91 eV.", "At a charge of +1, its 3 nearest Si (at first 2.22 to 2.31 Å away) move by up to 0.2 Å outwards and 0.4 Å inwards, and its nearest Ru (at first 2.41 Å away) moves about 0.1 Å outwards. At a charge of 0, with one unpaired electron and 68% of the atoms' spin on two Ru and two Si, its 3 nearest Si (at first 2.22 to 2.31 Å away) move by up to 0.5 Å inwards, and its nearest Ru (at first 2.41 Å away) moves about 0.1 Å outwards, and two Si have formed a bond of 2.66 Å. At a charge of −1, its 3 nearest Si (at first 2.22 to 2.31 Å away) move by 0.1 to 0.6 Å inwards, and its nearest Ru (at first 2.41 Å away) moves about 0.1 Å outwards, and two Si have formed a bond of 2.46 Å. At a charge of −3, one Si atom nearby moves 1.8 Å, into the empty site, and then has 2 Si at 2.38 Å, 1 Ru at 2.52 Å and 1 P at 2.80 Å.", "At a charge of −3 it has in effect become Si on P's site beside a vacancy of Si. No barrier to that change was calculated, so a plain vacancy may persist, with other levels. Only the nearest neighbours are listed, so longer bonds may be left out.", "The charge 0 is stable by only 0.07 eV, which is within this method's error, so it may not be stable at all."]}, "run_times": {"this_property": ["Our DFT code, r²SCAN single point (9 atoms, 75 k-points): 9 s on 4 vCPUs (AMD EPYC).", "Our DFT code, HSE06 single point with band energies (9 atoms, 75 k-points, bands at 9 k-points): 2.1 min on 16 vCPUs (AMD EPYC).", "Our DFT code, r²SCAN single point with band energies (9 atoms, 150 k-points, bands at 4 k-points): 15 s on 4 vCPUs (AMD EPYC).", "Our DFT code, r²SCAN DFPT Γ-point phonons, permittivity and Born charges with their ground state (9 atoms, 120 k-points, further k-points of its own for the field's response): 59 s on 16 vCPUs (AMD EPYC).", "pydefect, finite-size charge corrections, 28 runs: 2 to 4 s each on 4 vCPUs, summing to 64 s.", "Its runs, timed or not, include those on the perfect crystal, and the semilocal search for the defect's structures."]}}